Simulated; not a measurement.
{"series": "Hf0.5Zr0.5O2 with n Be on cation sites and n anion vacancies, in a cell of 32 formula units, stress-free", "what_changes": "the number n", "about": "These values are gathered from the members' own records, and the series may have further members that aren't given here. A pair of members is compared in the methods that have both. The methods disagree on it if two put it in opposite orders, each by more than any stated margin, and it's otherwise too close to tell if one is within that margin. Signs are counted likewise. A percentage is null where the mean size is within the margin. Agreement between methods doesn't show that they're right.", "quantities": [{"quantity": "the monoclinic (P2₁/c) phase's energy over the polar phase's, in meV per formula unit"}, {"quantity": "the tetragonal (P4₂/nmc) phase's energy over the polar phase's, in meV per formula unit"}, {"quantity": "the polar phase's gap, in eV", "methods_and_checks": ["DFT, from structures that the learned potential PET-MAD proposed. Each semilocal functional has its own relaxations, and any other method is a single point on those of r²SCAN+rVV10. The gap counts a defect's level. The nearest checks against measurements follow. The HSE06 gap, against a film of Hf0.5Zr0.5O2: 6% too high on 1 value (mark 10%). This met our marks."], "agreement": {"margin": 0.03, "all methods": {"on_each_pair's_order": {"agree": 5, "disagree": 0, "too_close_to_tell": 1}}, "r²SCAN against r²SCAN+rVV10": {"on_each_pair's_order": {"agree": 5, "disagree": 0, "too_close_to_tell": 1}, "mean_difference": 0.0225, "mean_absolute_difference_as_percent_of_the_mean_size": 0.5}, "PBEsol against r²SCAN+rVV10": {"on_each_pair's_order": {"agree": 5, "disagree": 0, "too_close_to_tell": 1}, "mean_difference": -0.488, "mean_absolute_difference_as_percent_of_the_mean_size": 11.1}, "LDA against r²SCAN+rVV10": {"on_each_pair's_order": {"agree": 5, "disagree": 0, "too_close_to_tell": 1}, "mean_difference": -0.495, "mean_absolute_difference_as_percent_of_the_mean_size": 11.3}, "HSE06 against r²SCAN+rVV10": {"on_each_pair's_order": {"agree": 5, "disagree": 0, "too_close_to_tell": 1}, "mean_difference": 1.16, "mean_absolute_difference_as_percent_of_the_mean_size": 26.3}}}, {"quantity": "the barrier to uniform reversal by the tetragonal structure, in meV per formula unit"}, {"quantity": "the barrier to uniform reversal across the cation planes, in meV per formula unit"}, {"quantity": "the barrier on the lowest free path found, in meV per formula unit"}, {"quantity": "the polarisation that reverses by the tetragonal structure, in μC/cm²", "methods_and_checks": ["DFT, from structures that the learned potential PET-MAD proposed. Each semilocal functional has its own relaxations, and any other method is a single point on those of r²SCAN+rVV10. The nearest checks against measurements follow, for r²SCAN+rVV10. The polarisation by the tetragonal route, against spontaneous ones inferred from Y-doped HfO2 films: 12% off on 3 values (mark 20%). This met our marks. That polarisation, against √3 times the remanent one of (111) HfO2 films with Ce, Y or Zr: 2.1 times as large on 5 values (mark 20%); the changes are 46% off; 2 of 2 go the right way. This missed our marks. A remanent value counts only the part of a film that is polar and switches."], "agreement": {"margin": 0.3, "all methods": {"on_each_pair's_order": {"agree": 1, "disagree": 0}}, "r²SCAN against r²SCAN+rVV10": {"on_each_pair's_order": {"agree": 1, "disagree": 0}, "mean_difference": -1.8, "mean_absolute_difference_as_percent_of_the_mean_size": 3.6}, "PBEsol against r²SCAN+rVV10": {"on_each_pair's_order": {"agree": 1, "disagree": 0}, "mean_difference": 0.65, "mean_absolute_difference_as_percent_of_the_mean_size": 1.3}, "LDA against r²SCAN+rVV10": {"on_each_pair's_order": {"agree": 1, "disagree": 0}, "mean_difference": 2.7, "mean_absolute_difference_as_percent_of_the_mean_size": 5.4}}}, {"quantity": "the polarisation that reverses across the cation planes, in μC/cm²", "methods_and_checks": ["DFT, from structures that the learned potential PET-MAD proposed. Each semilocal functional has its own relaxations, and any other method is a single point on those of r²SCAN+rVV10. The nearest checks against measurements follow, for r²SCAN+rVV10. The polarisation by the tetragonal route, against spontaneous ones inferred from Y-doped HfO2 films: 12% off on 3 values (mark 20%). This met our marks. That polarisation, against √3 times the remanent one of (111) HfO2 films with Ce, Y or Zr: 2.1 times as large on 5 values (mark 20%); the changes are 46% off; 2 of 2 go the right way. This missed our marks. A remanent value counts only the part of a film that is polar and switches."], "agreement": {"margin": 0.3, "all methods": {"on_each_pair's_order": {"agree": 3, "disagree": 0}}, "r²SCAN against r²SCAN+rVV10": {"on_each_pair's_order": {"agree": 3, "disagree": 0}, "mean_difference": 0.967, "mean_absolute_difference_as_percent_of_the_mean_size": 1.4}, "PBEsol against r²SCAN+rVV10": {"on_each_pair's_order": {"agree": 3, "disagree": 0}, "mean_difference": -0.333, "mean_absolute_difference_as_percent_of_the_mean_size": 0.5}, "LDA against r²SCAN+rVV10": {"on_each_pair's_order": {"agree": 3, "disagree": 0}, "mean_difference": -0.267, "mean_absolute_difference_as_percent_of_the_mean_size": 0.6}}}]}